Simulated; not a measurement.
{"formula": "Sc6In5Al", "space_group": "Cmmm", "property": "electric field gradients and quadrupole couplings", "method": {"name": "r²SCAN", "program": "dft", "known_error": "In our tests on 74 crystals, none a known magnet or with a U, 83 quadrupole couplings lay typically 10% from the measured ones, but small ones can be far off, and in four salts with nearly degenerate d orbitals Fe's Mössbauer splittings were mostly 1.6 to 3 times too large."}, "notes": ["The gradients are for atoms at rest. Vzz is the tensor's principal value of largest size. A coupling is the size of eQVzz/h, for the isotope's tabulated quadrupole moment Q (Stone, IAEA, INDC(NDS)-0833, 2021). A site's number counts its element's sites in the structure's order.", "Spin–orbit coupling is left out, which can move the gradients at and beside In. In our tests it moved some heavy elements' by next to nothing, and Bi's in Bi₂Se₃ by over half.", "The gradients are those of the magnetic state, whose order, uneven filling of the orbitals or slight distortion can give a site a gradient or an asymmetry that the structure's symmetry forbids. Where it makes a site's atoms differ, the largest is given. An NQR line leaves out the hyperfine field of that order, which would split it.", "The remaining notes are on the crystal's structure and ground state.", "r²SCAN can give a metal moments that are too large, or that the real one lacks, and can choose the wrong order."], "structure": {"cell": {"a": 4.475, "b": 13.449, "c": 8.684}, "sites": [["Sc", "4k", 0, 0, 0.2538], ["Sc", "8n", 0, 0.3344, 0.254], ["In", "2b", 0.5, 0, 0], ["In", "4i", 0, 0.167, 0], ["In", "4j", 0, 0.1624, 0.5], ["Al", "2c", 0.5, 0, 0.5]], "relaxed_in": "r²SCAN", "starting_structure": "a calculated one from the Alexandria database"}, "values": {"sites": {"Sc1": {"Vzz_1e21_V_per_m2": 0.91, "asymmetry": 0.07, "isotope": "45Sc", "quadrupole_coupling_size_MHz": 4.84, "highest_NQR_line_MHz": 1.04}, "Sc2": {"Vzz_1e21_V_per_m2": 1.06, "asymmetry": 0.07, "isotope": "45Sc", "quadrupole_coupling_size_MHz": 5.65, "highest_NQR_line_MHz": 1.21}, "In1": {"Vzz_1e21_V_per_m2": -12.9, "asymmetry": 0.01, "isotope": "115In", "quadrupole_coupling_size_MHz": 240, "highest_NQR_line_MHz": 40.1}, "In2": {"Vzz_1e21_V_per_m2": -13.4, "asymmetry": 0.01, "isotope": "115In", "quadrupole_coupling_size_MHz": 250, "highest_NQR_line_MHz": 41.6}, "In3": {"Vzz_1e21_V_per_m2": -13.5, "asymmetry": 0.06, "isotope": "115In", "quadrupole_coupling_size_MHz": 251, "highest_NQR_line_MHz": 41.9}, "Al": {"Vzz_1e21_V_per_m2": -2.61, "asymmetry": 0.07, "Vzz_axis": "along c", "isotope": "27Al", "quadrupole_coupling_size_MHz": 9.27, "highest_NQR_line_MHz": 2.78}}}, "ground_state": {"method": "r²SCAN", "program": "dft", "energy_above_hull_meV_per_atom": 7, "magnetic_order": "antiferromagnetic"}, "notes_on_the_results": {"notes": ["By Löwdin's projections, Al's p orbital along the axis of Vzz holds 1.02 electrons, and the two across it 0.75 each on average. These counts move charge from anions to cations, so they compare only between sites with like neighbours, and to about 0.03 electron. In our tests such counts followed large changes of a gradient, but not always those of about 10%.", "At Sc1, Sc2, In1, In2 and In3, a coarser mesh of k-points may change the gradient by up to a quarter, or by 0.04 × 10²¹ V/m² where it is small."]}, "run_times": {"this_property": ["r²SCAN single point with electric field gradients, 2 runs (12 atoms, spin-polarised): 53 s (400 k-points) and 2.1 min (750 k-points) on 16 vCPUs (AMD EPYC).", "r²SCAN single point (12 atoms, 400 k-points, spin-polarised): 69 s on 16 vCPUs (AMD EPYC).", "Together these used 66 vCPU-minutes."]}}